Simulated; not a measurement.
{"formula": "K2Zn(NH2)4", "space_group": "P-1", "property": "lattice thermal conductivity", "of": {"temperature_K": 600}, "method": {"name": "the phonons' Boltzmann equation with three-phonon, four-phonon and isotope scattering, and wave-like tunnelling between branches, on forces from r²SCAN", "program": "The DFT code, phono3py 4.13 and FourPhonon 1.3, with our own scripts for the force constants", "known_error": "In our tests near 300 K, some in PBEsol, crystals that were too anharmonic for this method or had imaginary modes came out at 0.3 to 4 times the measured value."}, "notes": ["The crystal is taken as perfectly ordered, and any mixing of its elements on one kind of site, as in a solid solution, would usually lower the conductivity, and greatly if their masses differ widely.", "An element's sites are numbered in the order in which the structure lists them.", "Wavevectors q are in the reciprocal axes of the conventional cell.", "The remaining notes are on the crystal's structure and ground state.", "The gap in r²SCAN is typically 20 to 30% too narrow, by our tests."], "caution": "Some of these results are doubtful; see the notes after them.", "structure": {"cell": {"a": 6.688, "b": 7.427, "c": 7.888, "alpha": 72.67, "beta": 84.77, "gamma": 63.98}, "sites": [["K", "2i", 0.2036, 0.0639, 0.3203], ["K", "2i", 0.2499, 0.0026, 0.8654], ["Zn", "2i", 0.2845, 0.6003, 0.2306], ["N", "2i", 0.0744, 0.7262, 0.415], ["N", "2i", 0.0986, 0.694, 0.0024], ["N", "2i", 0.4601, 0.2812, 0.3323], ["N", "2i", 0.5039, 0.7343, 0.1812], ["H", "2i", 0.0311, 0.344, 0.5549], ["H", "2i", -0.0027, 0.6196, 0.0349], ["H", "2i", 0.1784, 0.6537, 0.5262], ["H", "2i", 0.2086, 0.6141, 0.9226], ["H", "2i", 0.3886, 0.3484, 0.7098], ["H", "2i", 0.3843, 0.7308, 0.6517], ["H", "2i", 0.4115, 0.2531, 0.4604], ["H", "2i", 0.3995, 0.317, 0.9179]], "relaxed_in": "r²SCAN", "starting_structure": "a calculated one from the Materials Project"}, "values": {"conductivity_W_per_m_K": null}, "ground_state": {"method": "r²SCAN", "program": "dft", "energy_above_hull_meV_per_atom": 0, "magnetic_order": "none"}, "notes_on_the_results": {"notes": ["The conductivity isn't settled, since in displacements as large as thermal motion's at 600 K the cubic forces are 31.7% of the harmonic ones, and we trust force constants of the lattice at rest only up to 30%. The fitted force constants give no imaginary phonon.", "Its phonons' widths are on average 98.2% of their frequencies, counting none as over 100%, where we trust this perturbation theory only up to 8%. Without four-phonon scattering, whose calculated rates are unsure once they are so high, the mean width would be 10.4%. The solution itself came to 3.96 W/(m K), as a mean over directions. That and the figures below may be far off, and count as no values. In our tests, crystals that were too anharmonic mostly came out at 0.4 to 0.9 times their measured conductivities, but CuI at 4 times. The force constants were fitted to the forces in 142 randomly displaced supercells, with Born charges found by perturbation theory with r²SCAN.", "By direction, the solution came to 5.19 W/(m K) along a, 2.09 along b and 4.95 along c, and its principal values are 1.56, 4.70 and 5.62. The lowest lies 10° from the normal to a and c.", "The heat capacity is 2.65 MJ/(m³ K). In displacements as large as classical thermal motion's, the cubic forces are 32% of the harmonic ones. The strongest bonds set that figure, which says little of a loosely held atom. Over all the modes, most of which carry little heat, the phonons' widths are on average 98.2% of their frequencies, and would be 10.4% without four-phonon scattering. Four-phonon collisions make 93% of the scattering of those that carry the heat.", "Half of the heat is carried by phonons below 29 cm⁻¹, and nine tenths below 66, in a spectrum that reaches 3474 and whose widest gap runs from 1584 to 3389. Half is carried by free paths of over 0.42 nm, in modes that hold 0.35% of the heat capacity. Half is carried by phonons that are faster than 2.2 km/s, and half by those that live longer than 0.19 ps. These medians follow whichever modes still carry the heat, so more scattering can raise them. Those figures are of the mean over directions. In the worst one, half of the heat is carried by modes that hold 0.27% of the heat capacity, and the carriers' velocities have a median component that way of 1.4 km/s, and their lifetimes a median of 0.18 ps. In the best, those are 0.19%, 1.6 km/s and 0.19 ps.", "By frequency, in steps of 20 cm⁻¹ from zero, the shares of the heat are 15, 55, 18, 5, 2 and 1%, with 4% above 120. By branch, counted from the lowest at each wavevector, the first 6 carry 32, 32, 23, 4, 2 and 1%, and the other 84 together 7%.", "These are the 8 modes with the largest shares of the heat on this mesh of 175 wavevectors, each with its number of equivalent wavevectors, its frequency, speed and lifetime, and their joint share: branch 3 at q = (0, 0, 1/5), ×2, 30 cm⁻¹, 3.4 km/s, 0.46 ps, 7.2%; branch 2 at q = (0, 0, 1/5), ×2, 20 cm⁻¹, 3.0 km/s, 0.44 ps, 5.4%; branch 1 at q = (1/7, 0, 0), ×2, 18 cm⁻¹, 2.6 km/s, 0.58 ps, 4.5%; branch 3 at q = (1/7, 0, 0), ×2, 26 cm⁻¹, 3.3 km/s, 0.34 ps, 4.5%; branch 2 at q = (1/7, 1/5, 0), ×2, 22 cm⁻¹, 2.4 km/s, 0.53 ps, 4.3%; branch 1 at q = (1/7, 0, 1/5), ×2, 16 cm⁻¹, 2.1 km/s, 0.62 ps, 3.0%; branch 2 at q = (1/7, 0, −1/5), ×2, 26 cm⁻¹, 2.4 km/s, 0.42 ps, 2.7%; branch 2 at q = (1/7, 1/5, 1/5), ×2, 27 cm⁻¹, 2.5 km/s, 0.24 ps, 2.1%. The modes nearest Γ also stand for the longer waves that the mesh misses, so their shares, and those of the lowest frequencies, depend on the mesh. The four-phonon rates are sampled at random, so the lifetime and share of a mode that is scattered mostly that way can be far off.", "It would be 10% higher without four-phonon scattering, the same with one isotope of each element, and the same by relaxation times. Tunnelling between modes gives 100% of it, or 3.9 W/(m K), which is left out of the shares of the heat above. In grains of 100 nm, whose walls scatter every phonon, it is 3.96 W/(m K), or 100% as much. That includes 3.9 W/(m K) of tunnelling, which was calculated again with the walls' scattering added to the modes' widths. Of the heat in those grains, tunnelling aside, half is carried below 29 cm⁻¹ and nine tenths below 66, and the lowest three branches carry 87%. With tunnelling, the conductivity within such a grain is 5.19 W/(m K) along a, 2.09 along b and 4.95 along c. Tunnelling isn't calculated again for the mean values without four-phonon scattering and with one isotope of each element, but is held at 3.9 W/(m K).", "By the fitted force constants, the lowest optical mode at Γ is 61 cm⁻¹, with 48% of its kinetic energy on Zn, 27% on K (21% on K1) and 20% on N; and the lowest mode of the waves that double the cell, at q = (1/2, 1/2, 0), is 22 cm⁻¹, with 38% of its kinetic energy on Zn, 35% on K (21% on K1 and 14% on K2) and 23% on N. Under 40 cm⁻¹ the fit can be off by tens of cm⁻¹, and can hide a weak instability. A mode can be low because its atoms are heavy, so these shares needn't show which atom is held most loosely.", "At 600 K its phonons are strongly damped. Heat then also shifts their frequencies, which is left out, and can change the value by a third or more. The widths and the four-phonon share may be too high, and the conductivity too low, since the crystal has stiff bonds, with phonons up to 3474 cm⁻¹, and where such bonds swing, as in a molecular ion, this method can overstate four-phonon scattering. Hydrogen's zero-point motion is large, and its effect on the force constants is left out. In our test, r²SCAN gave LiH 1.5 times its measured conductivity, and NaH 3 times a pressed pellet's.", "In its harmonic spectrum, by frozen waves, a mode at Γ or on the zone's boundary is too soft, beside the calculation's noise, to be sure of its frequency or that it's real."]}, "run_times": {"this_property": ["Drawing of randomly displaced supercells: 7 s on 4 vCPUs (Intel Xeon).", "r²SCAN single point, 138 runs: from 3 s (120 atoms, 2 k-points) to 25 s (150 atoms, 4 k-points) on 16 vCPUs, summing to 17 min.", "r²SCAN single point, 8 runs (90 atoms, 2 k-points): 10 to 14 s each on 4 vCPUs (Intel Xeon), summing to 92 s.", "r²SCAN DFPT permittivity and Born charges with their ground state (30 atoms, 48 k-points, further k-points of its own for the field's response): 45 s on 16 vCPUs (Intel Xeon).", "phono3py and FourPhonon, phonon Boltzmann transport with three-phonon scattering and randomly sampled four-phonon processes, after a fit of force constants to given forces (30 atoms, 175 three-phonon q-points): 19 min on 32 vCPUs (AMD EPYC).", "Together these used 15 vCPU-hours."]}}